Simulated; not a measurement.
{"formula": "MgBrCl", "space_group": "P2_1/m", "property": "spin–orbit splittings at the band edges", "method": {"name": "r²SCAN with spin–orbit coupling", "program": "dft", "known_error": "In our tests on 11 semiconductors with no atom heavier than tellurium, r²SCAN's split-off energies were typically 5% under the measured ones (in Carrier and Wei, arXiv:cond-mat/0403409), while its gaps are usually too narrow, and its spin splittings have had only one test against measurement (Sakano et al., arXiv:1205.3005)."}, "notes": ["The bands, and so the gap, were made self-consistent with spin–orbit coupling, with no atom moved.", "The crystal has an inversion, which with time reversal keeps every level twofold, so no band's spins are split.", "The remaining notes are on the crystal's structure and ground state.", "The gap of a halide in r²SCAN+rVV10 is typically 25 to 35% too narrow, by our tests."], "caution": "Some of these results are doubtful; see the notes after them.", "structure": {"cell": {"a": 6.446, "b": 3.73, "c": 6.132, "beta": 91.36}, "sites": [["Mg", "2e", 0.2437, 0.25, 0.0037], ["Br", "2e", 0.59, 0.25, 0.2472], ["Cl", "2e", 0.9129, 0.25, 0.7797]], "relaxed_in": "r²SCAN+rVV10", "starting_structure": "a calculated one from the Alexandria database"}, "values": {"r²SCAN_gap_without_the_coupling_eV": 5.55, "r²SCAN_gap_with_the_coupling_eV": 5.42, "valence_top_at": "Γ", "conduction_bottom_at": "Γ", "valence_spin_splitting_meV": 0, "valence_spin_splitting_coefficient_α_eV_Å": 0, "conduction_spin_splitting_meV": 0, "conduction_spin_splitting_coefficient_α_eV_Å": 0}, "ground_state": {"method": "r²SCAN+rVV10", "program": "dft", "energy_above_hull_meV_per_atom": 6, "magnetic_order": "none"}, "notes_on_the_results": {"notes": ["Without the coupling, the valence edge at Γ has three levels within 448 meV. With it, the second pair of levels there lies 234 meV lower than the first, and the third 651 meV lower. The closest fit to one threefold level has a split-off energy of 388 meV. That doesn't count as a value, since levels so far apart may be unrelated, and fit by chance.", "Without the coupling, the conduction edge isn't a threefold level that lies clear of the other bands, so it gets no split-off energy."]}, "run_times": {"this_property": ["r²SCAN single point, 2 runs (6 atoms): 6 s (60 k-points) and 12 s (240 k-points) on 4 vCPUs (AMD EPYC).", "r²SCAN single point with band energies, 2 runs (6 atoms, 60 k-points): 4 s (bands at 5 k-points) and 9 s (bands at 140 k-points) on 4 vCPUs (AMD EPYC).", "r²SCAN+SOC single point with band energies (6 atoms, 60 k-points, with a search for the band edges over many further k-points): 6 s on 16 vCPUs (AMD EPYC).", "Together these used 3.7 vCPU-minutes."]}}